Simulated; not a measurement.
{"series": "P in place of Si at the grain boundaries of MoSi2 (C11b)", "what_changes": "the boundary", "about": "These values are gathered from the members' own records, and the series may have further members that aren't given here. A pair of members is compared in the methods that have both. The methods disagree on it if two put it in opposite orders, each by more than any stated margin, and it's otherwise too close to tell if one is within that margin. Signs are counted likewise. A percentage is null where the mean size is within the margin. Agreement between methods doesn't show that they're right.", "quantities": [{"quantity": "segregation energy, in eV: the guest's lowest form at the boundary less its lowest in the bulk, so negative where it's bound", "methods_and_checks": [{"for": ["(103)[010] symmetric tilt boundary", "(211) twin boundary", "(114)[1-10] symmetric tilt boundary"], "about": "r²SCAN relaxations, from a learned potential's search, with the other methods as single points on those structures, scaled to their own lattices. They're at 0 K, with one guest in a small periodic cell. A guest is kept to its named sort of site, in the bulk too, though it may prefer another. In our tests on 6 cases in conducting compounds, twice the area moved the lowest segregation energy by 0.03 eV on average (3% of the mean size, and at most 0.05 eV), and the change in the work of separation by 0.02 eV on average (2% of the mean size, and at most 0.03 eV). Harder searches on other potentials found a form over 0.05 eV lower, in the bulk or at the boundary, in 1 of 20 random cases, and on the faces in 1 of 20. The wider cells were of NiAl, RuAl and TiN, the searches were in those, ZrN and TaN, and neither had a silicide or an antisite. The perfect crystal's energy, from which a segregation energy counts, is corrected to a cell of 432 sites, by a method's own change there, or else by that of r²SCAN (or RPBE, for RPBE+D4). In MoSi2 and WSi2 a defect's energy can converge slowly with the cell's size. So a weak binding's sign may differ at a lower coverage. Too few measurements could be compared to pass or fail our segregation energies in conducting compounds. Against the only one, a loosely measured free energy in NiAl, r²SCAN bound the guest too strongly, by 438% of the measured size."}, {"for": ["(112)[1-10] symmetric tilt boundary"], "about": "r²SCAN relaxations, from a learned potential's search, with the other methods as single points on those structures, scaled to their own lattices. They're at 0 K, with one guest in a small periodic cell. A guest is kept to its named sort of site, in the bulk too, though it may prefer another. In our tests on 6 cases in conducting compounds, twice the area moved the lowest segregation energy by 0.03 eV on average (3% of the mean size, and at most 0.05 eV), and the change in the work of separation by 0.02 eV on average (2% of the mean size, and at most 0.03 eV). Harder searches on other potentials found a form over 0.05 eV lower, in the bulk or at the boundary, in 1 of 20 random cases, and on the faces in 1 of 20. The wider cells were of NiAl, RuAl and TiN, the searches were in those, ZrN and TaN, and neither had a silicide or an antisite. In MoSi2 and WSi2 a defect's energy can converge slowly with the cell's size. So a weak binding's sign may differ at a lower coverage. For Si sites at this twin the two cells' errors mostly cancel, so the perfect crystal's usual cell is kept. Too few measurements could be compared to pass or fail our segregation energies in conducting compounds. Against the only one, a loosely measured free energy in NiAl, r²SCAN bound the guest too strongly, by 438% of the measured size."}], "members": [{"member": "(103)[010] symmetric tilt boundary", "r²SCAN": 0.01, "PBEsol": 0.05, "RPBE": 0.02}, {"member": "(211) twin boundary", "r²SCAN": -0.35, "PBEsol": -0.34, "RPBE": -0.36}, {"member": "(112)[1-10] symmetric tilt boundary", "r²SCAN": -0.78, "PBEsol": -0.72, "RPBE": -0.73}, {"member": "(114)[1-10] symmetric tilt boundary", "r²SCAN": -0.39, "PBEsol": -0.33, "RPBE": -0.34}], "agreement": {"margin": 0.05, "all methods": {"on_each_member's_sign": {"agree": 3, "disagree": 0, "too_close_to_tell": 1}, "on_each_pair's_order": {"agree": 5, "disagree": 0, "too_close_to_tell": 1}}, "PBEsol against r²SCAN": {"on_each_member's_sign": {"agree": 3, "disagree": 0, "too_close_to_tell": 1}, "on_each_pair's_order": {"agree": 5, "disagree": 0, "too_close_to_tell": 1}, "mean_difference": 0.0425, "mean_absolute_difference_as_percent_of_the_mean_size": 11.1, "mean_absolute_difference_in_changes_between_members_as_percent_of_their_mean_size": 7.1}, "RPBE against r²SCAN": {"on_each_member's_sign": {"agree": 3, "disagree": 0, "too_close_to_tell": 1}, "on_each_pair's_order": {"agree": 5, "disagree": 0, "too_close_to_tell": 1}, "mean_difference": 0.025, "mean_absolute_difference_as_percent_of_the_mean_size": 7.8, "mean_absolute_difference_in_changes_between_members_as_percent_of_their_mean_size": 9.1}}}, {"quantity": "change in the ideal work of separation, in eV for each guest, when the boundary is parted into two free faces, with the guest in its lowest form on or just under either face", "methods_and_checks": ["r²SCAN relaxations, from a learned potential's search, with the other methods as single points on those structures, scaled to their own lattices. They're at 0 K, with one guest in a small periodic cell. A guest is kept to its named sort of site, in the bulk too, though it may prefer another. In our tests on 6 cases in conducting compounds, twice the area moved the lowest segregation energy by 0.03 eV on average (3% of the mean size, and at most 0.05 eV), and the change in the work of separation by 0.02 eV on average (2% of the mean size, and at most 0.03 eV). Harder searches on other potentials found a form over 0.05 eV lower, in the bulk or at the boundary, in 1 of 20 random cases, and on the faces in 1 of 20. The wider cells were of NiAl, RuAl and TiN, the searches were in those, ZrN and TaN, and neither had a silicide or an antisite. Too few measurements could be compared to pass or fail our changes to cohesion in conducting compounds. r²SCAN had the right sign for 0 of 2 guests that mechanical tests find to strengthen NiAl's boundaries, or for 2 of 2 with the guest left where the cut finds it. No other compound was checked."], "members": [{"member": "(103)[010] symmetric tilt boundary", "r²SCAN": -0.89, "PBEsol": -0.82, "RPBE": -0.87}, {"member": "(211) twin boundary", "r²SCAN": -0.84, "PBEsol": -0.7, "RPBE": -0.75}, {"member": "(112)[1-10] symmetric tilt boundary", "r²SCAN": -0.59, "PBEsol": -0.45, "RPBE": -0.53}, {"member": "(114)[1-10] symmetric tilt boundary", "note": "In r²SCAN, on the faces, the cell without the guest is magnetic, which may be an artefact. So its faces are metastable, and the value of a guest that disturbs them is unsure by up to about 0.4 eV.", "r²SCAN": -0.81, "PBEsol": -0.72, "RPBE": -0.84}], "agreement": {"margin": 0.05, "all methods": {"on_each_member's_sign": {"agree": 4, "disagree": 0}, "on_each_pair's_order": {"agree": 3, "disagree": 0, "too_close_to_tell": 3}}, "PBEsol against r²SCAN": {"on_each_member's_sign": {"agree": 4, "disagree": 0}, "on_each_pair's_order": {"agree": 4, "disagree": 0, "too_close_to_tell": 2}, "mean_difference": 0.11, "mean_absolute_difference_as_percent_of_the_mean_size": 14.1, "mean_absolute_difference_in_changes_between_members_as_percent_of_their_mean_size": 28.0}, "RPBE against r²SCAN": {"on_each_member's_sign": {"agree": 4, "disagree": 0}, "on_each_pair's_order": {"agree": 3, "disagree": 0, "too_close_to_tell": 3}, "mean_difference": 0.035, "mean_absolute_difference_as_percent_of_the_mean_size": 6.4, "mean_absolute_difference_in_changes_between_members_as_percent_of_their_mean_size": 43.0}}}]}